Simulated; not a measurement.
{"formula": "Ca5Al2P6", "space_group": "Pbam", "property": "point defect", "of": {"defect": "S on P's site", "site": ["P", "4h", 0.1594, 0.1008, 0.5]}, "method": {"name": "HSE06 supercell at one k-point, with the atoms held where r²SCAN left them after a search in PBEsol, and corrected for its size", "program": "VASP 6.6.1, with our DFT code for the band gap and the permittivities, and pydefect 0.10.1 for the correction"}, "notes": ["Charges from +1 to −1 were calculated, in a supercell of 78 atoms whose images lie 11.1 Å apart. There, at one mean-value k-point, away from Γ, VASP relaxed twelve defect structures with PBEsol, and then, with r²SCAN, the best at each charge that the defect held. A relaxation stops, often at its first step in the second functional, once it is predicted to gain under 4 meV more in the first or 8 meV in the second, and that gain is counted. One that runs out of steps may have up to 50 meV left. The size correction (after Kumagai and Oba) uses a static permittivity of 14.8 to 16.6 by axis. Of three sites it is on the one that is lowest at a charge of +1, by 0.35 and 1.03 eV in PBEsol. Its other charges were started only there, and on another site its levels may differ.", "Only the nearest neighbours are listed, so longer bonds may be left out."], "caution": "Some of these results are doubtful; see the notes after them.", "structure": {"cell": {"a": 11.111, "b": 12.765, "c": 4.026}, "sites": [["Ca", "2a", 0, 0, 0], ["Ca", "4g", 0.0891, 0.2536, 0], ["Ca", "4g", 0.1782, 0.5101, 0], ["Al", "4h", 0.1707, 0.7115, 0.5], ["P", "4g", 0.1592, 0.8134, 0], ["P", "4h", 0.0139, 0.4121, 0.5], ["P", "4h", 0.1594, 0.1008, 0.5]], "relaxed_in": "r²SCAN", "starting_structure": "a calculated one from the Alexandria database"}, "values": {"host_band_gap_eV": 1.19, "stable_charges": null, "transition_levels": [{"charges": "+1/-1", "above_valence_band_eV": null, "below_conduction_band_eV": null}]}, "ground_state": {"method": "r²SCAN", "program": "our DFT code", "energy_above_hull_meV_per_atom": 12, "magnetic_order": "none"}, "notes_on_the_results": {"notes": ["VASP then ran HSE06 on four of the defect's structures and on the perfect cell, with the atoms held. Those are the states that were stable in r²SCAN or might become so, and the hybrid hasn't tested any other charge. The valence-band top is the perfect cell's highest level, moved by r²SCAN's step from its k-point to the true top, and the gap of 1.2 eV is HSE06's by our DFT code.", "As the Fermi level rises through the gap, the defect's charge seems to go from +1 to −1. (+1/−1) isn't settled: at a charge of 0, the study in r²SCAN, with self-interaction taken out, traps its electron, and the hybrid binds it less than that study does, and by under 0.6 eV if at all, on a structure from that study. Whatever that state's energy, the charges +1 and −1 cross 0.90 eV above the valence-band top and 0.29 eV below the conduction-band bottom, so the donor level is at least that deep. The charge of −1 may not be stable at all, since the state at a charge of 0 may lie lower.", "Counting from the valence-band top, the study from r²SCAN's energies, in the same gap, has (+1/0) at 0.78 eV; (0/−1) at 0.95 eV. That study's energy at a charge of 0 isn't plain r²SCAN's, whose self-interaction tends to spread a carrier. The trapped electron's energy is taken from its orbital, as calculated in the same structure without that carrier. Not all of that study's levels are settled.", "At a charge of +1, it has 1 Al at 2.37 Å, where P had 1 Al at 2.36 Å. At a charge of −1, it has 1 Al at 2.37 Å, where P had 1 Al at 2.36 Å.", "With self-interaction taken out, the study in r²SCAN traps an electron 0.41 eV from the conduction-band bottom, at a charge of 0. Methods can differ by half an eV or more on such a carrier, even on one structure.", "These further numbers aren't settled. A state at a charge of 0 isn't counted, since a carrier is bound less than in r²SCAN with its self-interaction taken out. If it is counted, then by HSE06's own states, at +1, 0 and −1, the metastable (+1/0) lies 0.21 eV below the conduction-band bottom.", "The remaining notes are on the crystal's structure and ground state.", "At its size, the gap in r²SCAN is typically 20 to 40% too narrow, by our tests, and can be under half the real one."], "on_the_method": {"known_error": "Twenty donors' levels were 0.13 eV from measured ones on average, but the eight deeper than 0.1 eV were 0.3 off and the worst 1.2."}}, "run_times": {"this_property": ["Our DFT code, r²SCAN single point (26 atoms, 20 k-points): 8 s on 4 vCPUs (AMD EPYC).", "Our DFT code, HSE06 single point with band energies (26 atoms, 32 k-points, bands at 2 k-points): 3.2 min on 32 vCPUs (AMD EPYC).", "Our DFT code, r²SCAN single point with band energies (26 atoms, 63 k-points, bands at 4 k-points): 7 s on 16 vCPUs (AMD EPYC).", "Our DFT code, r²SCAN DFPT Γ-point phonons, permittivity and Born charges with their ground state (26 atoms, 48 k-points, 144-point k-mesh for the density and further k-points of its own for the field's response): 5.3 min on 16 vCPUs (AMD EPYC).", "pydefect, finite-size charge corrections, 21 runs: 2 to 3 s each on 4 vCPUs, summing to 50 s.", "Its runs, timed or not, include those on the perfect crystal, and the semilocal search for the defect's structures."]}}